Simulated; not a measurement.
{"formula": "BaIn2O4", "space_group": "P2_1/c", "property": "relaxed structure and ground state", "method": {"name": "r²SCAN", "program": "dft", "in_general": "The crystal is relaxed with density functional theory in a plane-wave PAW code, using r²SCAN, a meta-GGA functional, with spin. DFT starts from a learned potential's guess (PET-MAD or PET-OMat) where that lies near the starting structure, and from the starting structure too where the guess goes far. A few collinear magnetic orders are tried wherever a moment survives, and the relaxation keeps the starting symmetry unless such an order lowers it. All this is at 0 K, for perfectly ordered crystals, without zero-point energy, spin–orbit coupling, a Hubbard U or long-range dispersion forces."}, "values": {"volume_Å3_per_atom": 14.8, "density_g_per_cm3": 6.91, "formation_energy_eV_per_atom": -2.15, "cohesive_energy_eV_per_atom": 4.75, "band_gap_eV": 1.86, "least_direct_gap_eV": 1.86, "magnetic_order": "none"}, "structure": {"cell": {"a": 10.424, "b": 5.847, "c": 14.478, "beta": 110.06}, "sites": [["Ba", "4e", 0.0799, 0.2438, 0.4384], ["Ba", "4e", 0.2461, 0.7436, 0.3092], ["In", "4e", 0.0821, 0.2433, 0.1864], ["In", "4e", 0.2729, 0.7496, 0.5701], ["In", "4e", 0.3784, 0.2457, 0.6929], ["In", "4e", 0.4445, 0.2462, 0.4462], ["O", "4e", 0.0089, 0.0175, 0.2677], ["O", "4e", 0.0914, 0.6948, 0.4463], ["O", "4e", 0.1881, 0.0419, 0.6149], ["O", "4e", 0.2155, 0.5069, 0.6543], ["O", "4e", 0.2833, 0.2025, 0.8168], ["O", "4e", 0.367, 0.5755, 0.9803], ["O", "4e", 0.419, 0.0523, 0.065], ["O", "4e", 0.4614, 0.5958, 0.1917]], "relaxed_in": "r²SCAN", "starting_structure": "a calculated one from the Materials Project", "before_relaxation": {"space_group": "P2_1/c", "cell": {"a": 10.577, "b": 5.93, "c": 14.674, "beta": 109.97}, "sites": [["Ba", "4e", 0.0797, 0.2437, 0.4388], ["Ba", "4e", 0.2447, 0.7424, 0.3093], ["In", "4e", 0.0822, 0.2426, 0.1863], ["In", "4e", 0.2733, 0.7492, 0.5704], ["In", "4e", 0.3788, 0.2457, 0.6939], ["In", "4e", 0.4443, 0.2461, 0.4468], ["O", "4e", 0.0093, 0.0172, 0.2682], ["O", "4e", 0.0907, 0.6934, 0.4469], ["O", "4e", 0.1883, 0.0432, 0.6146], ["O", "4e", 0.2167, 0.5073, 0.6556], ["O", "4e", 0.2835, 0.2016, 0.8177], ["O", "4e", 0.3674, 0.5788, 0.9798], ["O", "4e", 0.4186, 0.0523, 0.0652], ["O", "4e", 0.4602, 0.5962, 0.1917]]}}, "notes_on_the_results": {"notes": ["Relaxed BaIn₂O₄: space group P2_1/c, 56 atoms in the primitive cell, 14.80 Å³ per atom, 6.91 g/cm³", "Neighbours: Ba1 has 11 O at 2.64 to 3.40 Å [1 more O at 3.58 Å]. Ba2 has 10 O at 2.59 to 3.52 Å and 4 In (1 at 3.44, 2 at 3.54 and 1 at 3.57 Å) [1 more O at 3.68 Å]. In1 has 6 O at 2.08 to 2.31 Å [InO₆ octahedron, uneven bonds, angles 78 to 97°]. In2 has 6 O at 2.09 to 2.35 Å [InO₆ octahedron, uneven bonds, angles 78 to 105°]. In3 has 6 O at 2.13 to 2.35 Å. In4 has 6 O (5 at 2.06 to 2.33 and 1 at 2.66 Å). O1 has 2 In at 2.08 Å (165° apart) and 4 Ba (1 at 2.67, 2 at 2.83 and 1 at 3.23 Å). O2 has 2 In at 2.14 and 2.16 Å (163° apart) and 4 Ba at 2.64 to 3.21 Å. O3 and O4 have 3 In at 2.09 to 2.26 Å and 3 Ba (1 at 2.60 to 2.69 and 2 at 3.12 to 3.33 Å). O5 has 3 In (1 at 2.06, 1 at 2.31 and 1 at 2.34 Å) and 3 Ba (1 at 2.63, 1 at 3.20 and 1 at 3.26 Å). O6 has 3 In (1 at 2.13, 1 at 2.14 and 1 at 2.17 Å) and 2 Ba at 2.59 and 3.40 Å. O7 has 4 In (1 at 2.18, 1 at 2.33 and 2 at 2.35 Å) and 2 Ba at 3.52 and 3.58 Å. O8 has 4 In (3 at 2.13 to 2.32 and 1 at 2.66 Å) and 1 Ba at 3.36 Å. The shortest In–In distance is 3.03 Å.", "Formation energy: −2.150 eV per atom, from bcc Ba (space group Im-3m), tetragonal In (space group I4/mmm) and O₂ molecules.", "Magnetism: no moments survive from a start with parallel spins.", "Band gap (r²SCAN): 1.86 eV, direct, at Γ."]}, "run_times": {"this_calculation": ["The learned potential PET-MAD, first guess at the structure, which DFT may not use (56 atoms): 16 s on 4 vCPUs (Intel Xeon).", "r²SCAN single point, 2 runs (56 atoms): 58 s (48 k-points) and 1.8 min (12 k-points, spin-polarised) on 4 vCPUs.", "r²SCAN relaxation (56 atoms, 12 k-points, 5 steps): 46 s on 4 vCPUs (AMD EPYC 9R45).", "r²SCAN single point with band energies, 2 runs (56 atoms, 12 k-points): 24 s (bands at 11 k-points) and 39 s (bands at 47 k-points) on 16 vCPUs (AMD EPYC).", "Together these used 32 vCPU-minutes."]}}